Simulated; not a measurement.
{"formula": "SiC", "crystal": "4H-SiC", "space_group": "P6_3mc", "property": "how much a point defect lowers the lattice thermal conductivity", "of": {"defect": "Te on C's site", "site": "2a (0, 0, 0.1874)", "charge": 0, "unpaired_electrons": 0, "guest's_distance_from_that_site_in_r²SCAN_Å": 0.16, "masses_amu": {"Te": 127.6, "C": 12.0}, "1e20_per_cm3_as_percent_of_the_atoms": 0.1}, "series": ["Defects on C's site in 4H-SiC, at a charge of 0, as scatterers of heat", "Te on C's site in 4H-SiC, at each charge, as a scatterer of heat", "Te on C's site in different crystals, at a charge of 0, as a scatterer of heat"], "method": {"programs": "VASP 6.6.1 for the forces, phono3py 4.13 for three-phonon scattering and the Boltzmann equation, FourPhonon 1.3 for four-phonon scattering, and our own scripts for the sum over the three lowest branches, isotope scattering (by Tamura's formula), relaxations, force constants and T-matrix", "steps": ["The defect's spin and starting structure were taken from a separate search of ours in VASP, among several structures.", "It was relaxed in r²SCAN in supercells of 72 and 256 sites, and from r²SCAN's structure in HSE06 and in PBEsol in 72, each at that method's own lattice constants. Since one k-point can distort a defect in the small supercell, r²SCAN relaxed it there with 3 symmetric ones, and the force that one alone then leaves was taken out of the other two methods' relaxations. Its distances and stretching constants are given for the large supercell in r²SCAN, and for the small one in the other two.", "In each of those, force constants were calculated for the guest and its first neighbours, and for any far-moved or spin-bearing atoms and their neighbours, by moves of ±0.02 Å, with symmetry used for equivalent atoms. In r²SCAN's small supercell that was done for the nearest 18 atoms, out to about the second neighbours, and every method takes the outer ones' part from there. HSE06 and PBEsol take the change from the small supercell to the large one from r²SCAN. Further out, to about 8 Å, the change in the force constants comes from the defect's strain and the pure crystal's third-order constants.", "Each phonon's rate of scattering is the T-matrix's, which holds to all orders for one defect in an endless crystal (after Mingo and others, 2010). It's averaged over the defect's orientations, multiplied by the concentration, and added to the phonon's other rates. A rate that is given for a frequency is a weighted mean over the phonons within about 12% of it, each scaled to it as the fourth power (or within about 20% and as the square, for the pure crystal's). So near a sharp resonance it can be far from the rate at that very frequency. Mass and bonds interfere, so their separate parts don't add up to the whole. A resonance here is a frequency at which one scattering channel's phase shift rises through an odd multiple of π/2, where that channel scatters as strongly as it can. It may be sharp or very broad, and is counted only if the shift goes on by at least 0.1π before it falls back. The shifts are found with the crystal's spectrum smoothed over about 0.2% of its highest frequency, so a resonance that needs a sharper feature of that spectrum, such as a flat band's edge, isn't counted. In 200 tests on coarser grids of frequencies and wavevectors, 96% gave the same result within 3%. In the others the lowest resonance moved by up to 60%, or was found on only one grid.", "The pure crystal was relaxed in each method, at 0 K and with no thermal expansion. HSE06's was relaxed in r²SCAN with the hybrid's change in the forces and stress added, as found in a supercell of 72 atoms.", "Its harmonic force constants come from moving each atom by ±0.02 Å, in r²SCAN in a supercell of 256 atoms. HSE06's and PBEsol's are those, plus the method's own difference from r²SCAN in 72 atoms. Each supercell has one k-point, away from Γ, and a cutoff of 420 eV. The dipoles' long-range part has VASP's Born charges in PBEsol, and the electronic permittivity in r²SCAN from our DFT code. It's multiplied by 1.02 in HSE06 and 0.92 in PBEsol, as fitted to their distant force constants.", "Its third- and fourth-order constants were fitted to the forces in small, randomly shaken supercells, in r²SCAN and in PBEsol. HSE06 has no fit of its own. It takes r²SCAN's, with the third order multiplied by 1.03, the ratio of the two methods' cubic forces in one shaken supercell.", "The conductivity is the lattice's alone, with three-phonon, four-phonon and natural isotope scattering, and is a mean over directions unless one is named. Relaxation times were summed over a mesh of 3,703 wavevectors, except in the three lowest branches, which our own script summed over 6,000 distinct ones that crowd towards Γ. There the three- and four-phonon rates are interpolated, with the three-phonon ones near Γ calculated on meshes two and four times as fine. For longer waves than were calculated, both are taken to fall as the square of the frequency. What the full solution of the Boltzmann equation adds to the relaxation times' result was taken from a mesh of 1,125 wavevectors, and the tunnelling between branches was added."], "known_error": "This method missed our pass mark against measurements at 300 K. For 11 impurities that give few free carriers, r²SCAN's added thermal resistivity is typically off by a factor of 1.6, either way, where the mark was 1.5. The worst three are off by 2.5 to 3, and the conductivity itself typically by 22%. Of 21 pairs of their samples that differ clearly, 15 are in the right order. A twelfth impurity gave no result. The change in the force constants is cut off beyond the nearest atoms, in every method alike. Against r²SCAN's own forces for a frozen sound wave, on ten dopants, that put the bonds' part of the scattering off by about 10% in the middle of the acoustic band, and by a typical factor of 1.5 (2.7 at worst) at the lowest frequencies tested, either way. Against published calculations of 12 defects, r²SCAN's added resistivity is within 40% for nine. For three shallow dopants it's about two to four times smaller than theirs, which we haven't explained."}, "results": {"r²SCAN": {"mean_conductivity_at_300_K_W_per_m_K": {"pure": 412, "1e17 per cm³": 406, "1e18 per cm³": 373, "1e19 per cm³": 278, "1e20 per cm³": 126, "1e21 per cm³": 36.2}, "defects_per_cm3_that_lower_it_by": {"a tenth": 1.1e+18, "half": 3e+19}, "with_1e20_defects_per_cm3": {"fall_at_300_K_percent": 70, "added_thermal_resistivity_at_300_K_m_K_per_kW": 5.5, "conductivity_at_300_K_with_part_of_the_scattering_W_per_m_K": {"the change of mass alone": 141, "the change of the bonds alone": 243}, "other_conductivities_W_per_m_K": {"across c, at 300 K": {"pure": 438, "with_defects": 129}, "along c, at 300 K": {"pure": 360, "with_defects": 119}, "at 200 K": {"pure": 898, "with_defects": 180}, "at 400 K": {"pure": 260, "with_defects": 100}, "at 600 K": {"pure": 150, "with_defects": 73.7}, "with boundaries that limit free paths to 20 nm, at 300 K": {"pure": 32.1, "with_defects": 23.3}, "with boundaries that limit free paths to 100 nm, at 300 K": {"pure": 93.8, "with_defects": 45.9}, "with boundaries that limit free paths to 1000 nm, at 300 K": {"pure": 233, "with_defects": 70.1}}, "below_which_half_of_the_heat_is_carried_by_relaxation_times_at_300_K": {"frequency_THz": {"pure": 5.1}, "free_path_nm": {"pure": 700}}, "mean_scattering_rates_of_phonons_at_300_K_per_ns": {"2 THz": {"by_the_defects": 2.2, "by_their_mass_alone": 1.6, "by_their_bonds_alone": 0.11, "in_the_pure_crystal": 1.9}, "3 THz": {"by_the_defects": 33, "by_their_mass_alone": 14, "by_their_bonds_alone": 0.64, "in_the_pure_crystal": 6.6}, "4 THz": {"by_the_defects": 740, "by_their_mass_alone": 110, "by_their_bonds_alone": 2.5, "in_the_pure_crystal": 6.6}, "6 THz": {"by_the_defects": 89, "by_their_mass_alone": 280, "by_their_bonds_alone": 53, "in_the_pure_crystal": 22}, "8 THz": {"by_the_defects": 110, "by_their_mass_alone": 76, "by_their_bonds_alone": 160, "in_the_pure_crystal": 30}, "12 THz": {"by_the_defects": 140, "by_their_mass_alone": 77, "by_their_bonds_alone": 120, "in_the_pure_crystal": 100}}}, "lowest_resonance": {"frequency_THz": 4.0}, "the_guest's_neighbours": [{"to": "2 Si", "distance_Å": 2.35, "stretching_constant_eV_per_Å2": 14.3}, {"to": "1 Si", "distance_Å": 2.36, "stretching_constant_eV_per_Å2": 13.4}, {"to": "1 Si", "distance_Å": 2.5, "stretching_constant_eV_per_Å2": 6.5}], "C's_neighbours_in_the_pure_crystal": [{"to": "4 Si", "distance_Å": 1.89, "stretching_constant_eV_per_Å2": 10.1}], "principal_stiffnesses_against_moving_that_atom_alone_eV_per_Å2": {"Te": [20.7, 24.9, 25.6], "C in the pure crystal": [25.3, 25.3, 25.5]}}, "HSE06": {"mean_conductivity_at_300_K_W_per_m_K": {"pure": 454, "1e17 per cm³": 446, "1e18 per cm³": 406, "1e19 per cm³": 297, "1e20 per cm³": 130, "1e21 per cm³": 37.3}, "defects_per_cm3_that_lower_it_by": {"a tenth": 9.4e+17, "half": 2.6e+19}, "with_1e20_defects_per_cm3": {"fall_at_300_K_percent": 71, "added_thermal_resistivity_at_300_K_m_K_per_kW": 5.5, "conductivity_at_300_K_with_part_of_the_scattering_W_per_m_K": {"the change of mass alone": 147, "the change of the bonds alone": 255}, "other_conductivities_W_per_m_K": {"across c, at 300 K": {"pure": 482, "with_defects": 133}, "along c, at 300 K": {"pure": 396, "with_defects": 124}, "at 200 K": {"pure": 973, "with_defects": 184}, "at 400 K": {"pure": 287, "with_defects": 105}, "at 600 K": {"pure": 165, "with_defects": 77.6}, "with boundaries that limit free paths to 20 nm, at 300 K": {"pure": 33.0, "with_defects": 23.9}, "with boundaries that limit free paths to 100 nm, at 300 K": {"pure": 98.2, "with_defects": 47.1}, "with boundaries that limit free paths to 1000 nm, at 300 K": {"pure": 251, "with_defects": 71.9}}, "below_which_half_of_the_heat_is_carried_by_relaxation_times_at_300_K": {"frequency_THz": {"pure": 5.1}, "free_path_nm": {"pure": 820}}, "mean_scattering_rates_of_phonons_at_300_K_per_ns": {"2 THz": {"by_the_defects": 2.3, "by_their_mass_alone": 1.6, "by_their_bonds_alone": 0.12, "in_the_pure_crystal": 1.8}, "3 THz": {"by_the_defects": 35, "by_their_mass_alone": 14, "by_their_bonds_alone": 0.68, "in_the_pure_crystal": 6.0}, "4 THz": {"by_the_defects": 750, "by_their_mass_alone": 110, "by_their_bonds_alone": 2.7, "in_the_pure_crystal": 5.9}, "6 THz": {"by_the_defects": 87, "by_their_mass_alone": 280, "by_their_bonds_alone": 67, "in_the_pure_crystal": 20}, "8 THz": {"by_the_defects": 120, "by_their_mass_alone": 76, "by_their_bonds_alone": 160, "in_the_pure_crystal": 30}, "12 THz": {"by_the_defects": 140, "by_their_mass_alone": 77, "by_their_bonds_alone": 120, "in_the_pure_crystal": 91}}}, "lowest_resonance": {"frequency_THz": 3.9}, "the_guest's_neighbours": [{"to": "2 Si", "distance_Å": 2.33, "stretching_constant_eV_per_Å2": 15.5}, {"to": "1 Si", "distance_Å": 2.35, "stretching_constant_eV_per_Å2": 14.1}, {"to": "1 Si"}], "C's_neighbours_in_the_pure_crystal": [{"to": "4 Si", "distance_Å": 1.88, "stretching_constant_eV_per_Å2": 10.6}], "principal_stiffnesses_against_moving_that_atom_alone_eV_per_Å2": {"Te": [20.8, 24.9, 25.8], "C in the pure crystal": [26.1, 26.1, 26.2]}}, "PBEsol": {"mean_conductivity_at_300_K_W_per_m_K": {"pure": 415, "1e17 per cm³": 409, "1e18 per cm³": 375, "1e19 per cm³": 273, "1e20 per cm³": 119, "1e21 per cm³": 34.1}, "defects_per_cm3_that_lower_it_by": {"a tenth": 1.1e+18, "half": 2.7e+19}, "with_1e20_defects_per_cm3": {"fall_at_300_K_percent": 71, "added_thermal_resistivity_at_300_K_m_K_per_kW": 6.0, "conductivity_at_300_K_with_part_of_the_scattering_W_per_m_K": {"the change of mass alone": 136, "the change of the bonds alone": 204}, "other_conductivities_W_per_m_K": {"across c, at 300 K": {"pure": 440, "with_defects": 123}, "along c, at 300 K": {"pure": 363, "with_defects": 111}, "at 200 K": {"pure": 888, "with_defects": 166}, "at 400 K": {"pure": 262, "with_defects": 96.1}, "at 600 K": {"pure": 151, "with_defects": 71.5}, "with boundaries that limit free paths to 20 nm, at 300 K": {"pure": 31.6, "with_defects": 23.2}, "with boundaries that limit free paths to 100 nm, at 300 K": {"pure": 92.0, "with_defects": 46.1}, "with boundaries that limit free paths to 1000 nm, at 300 K": {"pure": 230, "with_defects": 69.7}}, "below_which_half_of_the_heat_is_carried_by_relaxation_times_at_300_K": {"frequency_THz": {"pure": 4.9}, "free_path_nm": {"pure": 850}}, "mean_scattering_rates_of_phonons_at_300_K_per_ns": {"2 THz": {"by_the_defects": 4.4, "by_their_mass_alone": 1.9, "by_their_bonds_alone": 0.19, "in_the_pure_crystal": 2.2}, "3 THz": {"by_the_defects": 300, "by_their_mass_alone": 17, "by_their_bonds_alone": 1.4, "in_the_pure_crystal": 6.0}, "4 THz": {"by_the_defects": 420, "by_their_mass_alone": 170, "by_their_bonds_alone": 50, "in_the_pure_crystal": 5.8}, "6 THz": {"by_the_defects": 61, "by_their_mass_alone": 200, "by_their_bonds_alone": 44, "in_the_pure_crystal": 23}, "8 THz": {"by_the_defects": 120, "by_their_mass_alone": 67, "by_their_bonds_alone": 130, "in_the_pure_crystal": 35}, "12 THz": {"by_the_defects": 130, "by_their_mass_alone": 81, "by_their_bonds_alone": 120, "in_the_pure_crystal": 100}}}, "lowest_resonance": {"frequency_THz": 2.8}, "the_guest's_neighbours": [{"to": "2 Si", "distance_Å": 2.36, "stretching_constant_eV_per_Å2": 13.9}, {"to": "1 Si", "distance_Å": 2.37, "stretching_constant_eV_per_Å2": 13.0}, {"to": "1 Si"}], "C's_neighbours_in_the_pure_crystal": [{"to": "4 Si", "distance_Å": 1.89, "stretching_constant_eV_per_Å2": 10.2}], "principal_stiffnesses_against_moving_that_atom_alone_eV_per_Å2": {"Te": [19.6, 22.5, 23.4], "C in the pure crystal": [24.3, 24.3, 24.3]}}}, "structure": {"host": {"cell_in_Å": {"r²SCAN": {"a": 3.076, "c": 10.071}, "HSE06": {"a": 3.069, "c": 10.048}, "PBEsol": {"a": 3.079, "c": 10.08}}, "sites_in_r²SCAN": [["Si", "2a", 0.0, 0.0, 0.0], ["Si", "2b", 0.3333, 0.6667, 0.25], ["C", "2a", 0.0, 0.0, 0.1874], ["C", "2b", 0.3333, 0.6667, 0.4381]], "starting_structure": "a calculated one from the Alexandria database"}, "the_guest's_place_in_r²SCAN_as_fractions_of_the_cell": [0.029, 0.971, 0.189], "nearby_atoms_in_r²SCAN_in_Å_from_the_guest_with_x_along_a_and_y_in_the_plane_of_a_and_b": [["Te", 0.0, 0.0, 0.0], ["Si", -0.14, 2.23, 0.74], ["Si", -2.0, -0.99, 0.74], ["Si", -0.14, 0.08, -2.36], ["Si", 2.04, -1.18, 0.85], ["C", 1.39, -2.68, -0.06], ["C", 3.01, 0.13, -0.06], ["C", 1.45, -0.83, 2.59], ["Si", -0.13, 0.07, 3.13], ["C", 1.44, 0.99, -2.62], ["C", 1.43, 2.81, -0.02], ["C", -1.71, -2.65, -0.02], ["C", -0.14, -1.74, -2.62], ["C", -0.13, 1.9, 2.57], ["C", -1.71, -0.83, 2.57], ["C", -1.72, 0.99, -2.6], ["C", -1.72, 2.8, -0.02], ["C", -3.29, 0.09, -0.02]]}, "notes": {"on all the methods": ["These values are for this defect alone, spread at random, with no clusters or precipitates. The higher concentrations may be far more than the crystal can dissolve.", "Spin–orbit coupling is left out.", "In r²SCAN, the added resistivity at 1e20 per cm³ changes by 4.4% without the finest mesh of wavevectors, by relaxation times, and by 0.13% if the second neighbours' own force constants come from the strain alone.", "In the small supercell, one k-point leaves a force of up to 0.27 eV/Å in r²SCAN on the structure that was relaxed with several. So the defect feels its periodic images strongly there, and the other methods' differences from r²SCAN are less sure.", "The pure crystal's own force constants and scattering rates were calculated once beforehand, in 392 core-hours, which the runs below leave out."], "on r²SCAN": ["Left free, it lost some of the symmetry of r²SCAN's structure in the small supercell, but gained only 5 meV by that. The single k-point lacks that symmetry too and is the likely cause, so it was relaxed again with the symmetry held, and that is the structure used."], "on PBEsol": ["Left free, it lost some of the symmetry of r²SCAN's structure in the small supercell, but gained only 2 meV by that. The single k-point lacks that symmetry too and is the likely cause, so it was relaxed again with the symmetry held, and that is the structure used."]}, "run_times": ["r²SCAN relaxation in VASP, 5 runs (72 to 256 atoms): 797 to 1,719 s each on 32 vCPUs (AMD EPYC, Intel Xeon).", "r²SCAN relaxation in VASP (72 atoms): 63 s on 16 vCPUs (AMD EPYC).", "r²SCAN force constants in VASP (72 atoms): 1,982 s on 16 vCPUs (AMD EPYC).", "the change in the force constants, and the supercell's stability, 4 runs: 1 to 2 s each on 4 vCPUs (AMD EPYC, Intel Xeon).", "r²SCAN force constants in VASP, 11 runs (256 atoms): 1,206 to 3,090 s each on 32 vCPUs (AMD EPYC, Intel Xeon).", "the T-matrix, and the Boltzmann equation in phono3py, 3 runs: 239 to 289 s each on 16 vCPUs (AMD EPYC, Intel Xeon).", "the scattering's phase shifts, for any resonances, 3 runs: 57 to 78 s each on 16 vCPUs (AMD EPYC, Intel Xeon).", "HSE06 relaxation in VASP (72 atoms): 414 s on 16 vCPUs (Intel Xeon).", "HSE06 force constants in VASP, 3 runs (72 atoms): 591 to 2,029 s each on 16 vCPUs (AMD EPYC, Intel Xeon).", "PBEsol relaxation in VASP, 2 runs (72 atoms): 90 to 105 s each on 16 vCPUs (AMD EPYC, Intel Xeon).", "PBEsol force constants in VASP (72 atoms): 1,037 s on 16 vCPUs (AMD EPYC)."]}